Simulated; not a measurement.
{"formula": "La2Zn4Ga3Al", "space_group": "P-4m2", "property": "plasma frequency and Fermi velocity", "method": {"name": "r²SCAN", "program": "The DFT code and BoltzTraP2 26.3.1", "known_error": "In our tests on 28 metals, its plasma frequencies missed the measured ones by 13% in the median and were mostly too high, most of all in the magnets Fe and FeSn, at 1.7 and 2.6 times the measured."}, "notes": ["BoltzTraP2 interpolated the bands from 680 irreducible k-points. The sums over the Fermi surface are at 300 K, without spin–orbit coupling. The plasma frequency is Drude's, unscreened. All electrons are taken to have one mean free path λ, which isn't calculated. Correlations that make electrons heavier are left out."], "values": {"plasma_frequency_eV": 4.73, "rms_fermi_velocity_1e5_m_per_s": 7.67, "resistivity_times_mean_free_path_1e-16_ohm_m2": 17.5, "lowest_plasma_frequency_eV": 3.94, "highest_plasma_frequency_eV": 5.07, "resistivity_times_mean_free_path_along_best_axis_1e-16_ohm_m2": 15.7, "resistivity_times_mean_free_path_along_worst_axis_1e-16_ohm_m2": 22.8}, "structure": {"cell": {"a": 4.273, "c": 10.69}, "sites": [["La", "2g", 0, 0.5, 0.2459], ["Zn", "1a", 0, 0, 0], ["Zn", "1b", 0.5, 0.5, 0], ["Zn", "2g", 0, 0.5, 0.6361], ["Ga", "1c", 0.5, 0.5, 0.5], ["Ga", "2g", 0, 0.5, 0.8685], ["Al", "1d", 0, 0, 0.5]], "relaxed_in": "r²SCAN", "starting_structure": "a calculated one from the Alexandria database"}, "ground_state": {"method": "r²SCAN", "program": "dft", "energy_above_hull_meV_per_atom": 9, "magnetic_order": "none"}, "notes_on_the_results": {"notes": ["The plasma frequency is 5.07 eV in the ab plane and 3.94 along c, with a root mean square of 4.73. On their own k-mesh, these sums have 0.28 states per eV and atom at the Fermi level.", "The resistivity times λ is 15.7 × 10⁻¹⁶ Ω m² in the ab plane and 22.8 along c, with a harmonic mean of 17.5."]}, "run_times": {"this_property": ["r²SCAN single point with band energies (10 atoms, 256 k-points, bands at 50 k-points): 33 s on 4 vCPUs (AMD EPYC).", "r²SCAN single point with band energies, 6 runs (10 atoms, 256 k-points): from 16 s (bands at 112 k-points) to 57 s (bands at 680 k-points) on 16 vCPUs, summing to 2.9 min.", "BoltzTraP2, band interpolation and Boltzmann transport, 4 runs (10 atoms): from 7 s (4 bands, 50 irreducible k-points) to 13 s (4 bands, 680 irreducible k-points) on 4 vCPUs (AMD EPYC), summing to 40 s.", "Together these used 52 vCPU-minutes."]}}